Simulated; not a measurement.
{"formula": "HgGeSb2", "space_group": "I-42d", "property": "band gap", "method": {"name": "HSE06, without phonons or spin–orbit coupling, but for the values that name the coupling", "program": "dft", "known_error": "In our tests HSE06 closed several narrow gaps, of up to 0.3 eV, and an optical one of 0.75 eV. A zero can also be false where the real crystal has a lower symmetry."}, "caution": "The crystal's structure or ground state is in some doubt; see the notes after the results.", "structure": {"cell": {"a": 6.351, "c": 12.296}, "sites": [["Hg", "4a", 0, 0, 0], ["Ge", "4b", 0, 0, 0.5], ["Sb", "8d", 0.2674, 0.25, 0.125]], "relaxed_in": "r²SCAN+rVV10", "starting_structure": "a calculated one from the Alexandria database"}, "values": {"band_gap_eV": 0.0, "band_gap_with_spin_orbit_eV": 0.0}, "ground_state": {"method": "r²SCAN+rVV10", "program": "dft", "energy_above_hull_meV_per_atom": 97, "band_gap_eV": 0.0, "band_gap_with_spin_orbit_eV": 0.0, "magnetic_order": "none"}, "notes_on_the_results": {"notes": ["The bands touch, cross or nearly do, so any gap is under 0.05 eV.", "The band edges aren't followed once the gap has closed, so how far the bands overlap or have crossed is unknown.", "When HSE06 is made self-consistent with spin–orbit coupling, any gap is still under 0.05 eV.", "The remaining notes are on the crystal's structure and ground state.", "The ground state's bands, in r²SCAN+rVV10, touch or overlap only slightly, and that functional can close a real gap."]}, "run_times": {"this_property": ["HSE06 single point with band energies (8 atoms, 75 k-points, bands at 3 k-points): 49 s on 16 vCPUs (AMD EPYC).", "HSE06+SOC single point with band energies (8 atoms, 75 k-points, bands at 2 k-points): 5.4 min on 32 vCPUs (AMD EPYC).", "Together these used 3.1 vCPU-hours."]}}